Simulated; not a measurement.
{"formula": "Ag5CrBr8", "space_group": "Cmmm", "property": "electric field gradients and quadrupole couplings", "method": {"name": "r²SCAN+U+rVV10 (U = 1 eV on Cr)", "program": "dft", "known_error": "In our tests on 74 crystals, none a known magnet or with a U, 83 quadrupole couplings lay typically 10% from the measured ones, but small ones can be far off, and in four salts with nearly degenerate d orbitals Fe's Mössbauer splittings were mostly 1.6 to 3 times too large."}, "notes": ["The gradients are for atoms at rest. Vzz is the tensor's principal value of largest size. A coupling is the size of eQVzz/h, for the isotope's tabulated quadrupole moment Q (Stone, IAEA, INDC(NDS)-0833, 2021). A site's number counts its element's sites in the structure's order.", "The gradients are those of the magnetic state, whose order, uneven filling of the orbitals or slight distortion can give a site a gradient or an asymmetry that the structure's symmetry forbids. Where it makes a site's atoms differ, the largest is given. An NQR line leaves out the hyperfine field of that order, which would split it.", "The remaining notes are on the crystal's structure and ground state.", "In our tests on five chlorides and bromides, the gap in r²SCAN with a U was up to 1.5 eV too narrow.", "r²SCAN+U+rVV10 can choose the wrong magnetic order, or give one to a crystal that really has none."], "caution": "Some of these results are doubtful; see the notes after them.", "values": {"sites": {"Ag1": {"Vzz_1e21_V_per_m2": 3.11, "asymmetry": 0.22}, "Ag2": {"Vzz_1e21_V_per_m2": -0.66, "asymmetry": 0.46}, "Cr": {"Vzz_1e21_V_per_m2": 0.6, "asymmetry": 0.15, "isotope": "53Cr", "quadrupole_coupling_size_MHz": 2.18, "highest_NQR_line_MHz": 1.1}, "Br1": {"Vzz_1e21_V_per_m2": -10.0, "asymmetry": 0.01, "Vzz_axis": "along b (towards a neighbouring Ag)", "isotope": "79Br", "quadrupole_coupling_size_MHz": 74.9, "highest_NQR_line_MHz": 37.4}, "Br2": {"Vzz_1e21_V_per_m2": 14.6, "asymmetry": 0.15, "Vzz_axis": "along b (towards a neighbouring Cr)", "isotope": "79Br", "quadrupole_coupling_size_MHz": 109, "highest_NQR_line_MHz": 54.7}, "Br3": {"Vzz_1e21_V_per_m2": 17.1, "asymmetry": 0.91, "Vzz_axis": "towards a neighbouring Cr", "isotope": "79Br", "quadrupole_coupling_size_MHz": 127, "highest_NQR_line_MHz": 72.0}}}, "structure": {"cell": {"a": 8.006, "b": 11.182, "c": 8.118}, "sites": [["Ag", "2a", 0, 0, 0], ["Ag", "8m", 0.25, 0.25, 0.2399], ["Cr", "2d", 0, 0, 0.5], ["Br", "4i", 0, 0.2571, 0], ["Br", "4j", 0, 0.2274, 0.5], ["Br", "8o", 0.227, 0, 0.2815]], "relaxed_in": "r²SCAN+U+rVV10 (U = 1 eV on Cr)", "starting_structure": "a calculated one, made by putting other elements into a structure from the Materials Project or the Crystallography Open Database and relaxing it with the learned potential PET-OMat"}, "ground_state": {"method": "r²SCAN+U+rVV10", "program": "dft", "energy_above_hull_meV_per_atom": 27, "magnetic_order": "ferromagnetic", "kind_of_order_is_decided_in_this_method": false}, "notes_on_the_results": {"notes": ["By Löwdin's projections, Br1's p orbital along the axis of Vzz holds 1.90 electrons, and the two across it 1.83 each on average; Br2's p orbital along the axis of Vzz holds 1.71 electrons, and the two across it 1.87 each on average; Br3's p orbital along the axis of Vzz holds 1.71 electrons, and the two across it 1.87 each on average. These counts move charge from anions to cations, so they compare only between sites with like neighbours, and to about 0.03 electron. In our tests an imbalance of under 0.2 electron followed the gradient poorly.", "Where the asymmetry is near 1, Vzz's sign and axis say little.", "The remaining notes are on the crystal's structure and ground state.", "The magnetic order is undecided, since the lowest states are too close to rank with confidence.", "The gap depends on the order: in r²SCAN+U+rVV10 and on the same k-points, another state, with opposed spins and no net moment, has a gap that is 0.09 eV wider."]}, "run_times": {"this_property": ["r²SCAN+U+rVV10 single point with electric field gradients (14 atoms, 128 k-points, spin-polarised): 29 s on 16 vCPUs (Intel Xeon).", "r²SCAN+U+rVV10 single point (14 atoms, 128 k-points, spin-polarised): 26 s on 16 vCPUs (AMD EPYC).", "Together these used 15 vCPU-minutes."]}}